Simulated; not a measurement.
{"formula": "Sc2Fe5CoB2", "space_group": "P4/mbm", "property": "relaxed structure and formation energy", "method": {"name": "r²SCAN", "program": "dft", "known_error": "On magnetic metals in our tests, it missed measured formation enthalpies by 0.08 eV per atom and volumes by 2% on average. Its competing phases and elements may have used any of our builds. Put on one zero, their energies agreed within 0.13 meV per atom in nine of ten, but about one magnetic run in fifty ended in another state."}, "notes": ["A learned potential took the relaxation's first steps, and DFT finished it. No distortion of lower symmetry was looked for, except any that an order of spins or orbitals brings, so the crystal may be unstable against one.", "The hull is built from a list of measured and predicted phases of these elements, in the same method. Most of those were relaxed by a learned potential and then loosely by DFT, which in a few left the potential's cell as it was.", "In our tests the cohesive energies of 22 transition metals missed by 0.4 eV per atom on average, and a compound carries its elements' errors in proportion.", "The states at the Fermi level are averaged over about 0.1 eV.", "A label such as Fe1 counts that element's sites, in the structure's order.", "Our list of phases has no other structure of this formula, so none was compared.", "r²SCAN puts the magnetic metals Cr, Fe and Co too low in energy beside many of their compounds, so one that has been made can seem unstable, most of all where that element is among its competing phases. In our tests, the formation energies of CoSb, Co₂P, Zr₂Co, HfCo₂, FeGe, FeSi and Cr₃Si lay about 0.1 to 0.2 eV per atom above measured ones, but those of Pt's alloys with Cr or Fe (CrPt₃, FePt, FePt₃ and Fe₃Pt) lay about as far below.", "r²SCAN can give a metal moments that are too large, or that the real one lacks, and can choose the wrong order."], "values": {"formation_energy_eV_per_atom": -0.197, "energy_above_hull_meV_per_atom": 177, "cohesive_energy_eV_per_atom": 5.05, "band_gap_eV": 0.0, "states_at_fermi_level_per_eV_per_atom": 0.69, "unenhanced_sommerfeld_coefficient_mJ_per_K2_per_mol_of_atoms": 1.63, "density_g_per_cm3": 6.42, "volume_Å3_per_atom": 11.63, "magnetic_order": "ferromagnetic", "kind_of_order_is_decided_in_this_method": true, "net_moment_μB_per_formula_unit": 10.79, "dimensions_of_bonding": 3, "is_polar": false, "nearest_neighbours_Å": {"Fe–B": 2.16, "Fe–Co": 2.46, "Sc–B": 2.53}, "neighbours": {"Sc": "3 B (1 at 2.53 and 2 at 2.59 Å), 10 Fe (2 at 2.61 and 8 at 2.77 Å), 2 Sc at 3.08 Å and 2 Co at 3.22 Å", "Fe1": "4 B at 2.16 Å, 4 Fe at 2.58 Å and 4 Sc at 2.61 Å", "Fe2": "2 B at 2.17 Å (91° apart), 2 Co at 2.46 Å, 4 Fe (1 at 2.58, 2 at 2.71 and 1 at 2.74 Å) and 4 Sc at 2.77 Å", "Co": "8 Fe at 2.46 Å, 2 Co at 3.08 Å and 4 Sc at 3.22 Å", "B": "6 Fe (2 at 2.16 and 4 at 2.17 Å) and 3 Sc (1 at 2.53 and 2 at 2.59 Å)"}, "lowest_mixture_of_other_formulas": [{"formula": "Fe4Co", "space_group": "I4/mmm", "share_of_atoms": 0.337, "formation_energy_eV_per_atom": -0.109, "structure_is_from": "Alexandria"}, {"formula": "ScB2", "space_group": "P6/mmm", "share_of_atoms": 0.3, "formation_energy_eV_per_atom": -0.903, "structure_is_from": "the Materials Project"}, {"formula": "Sc2Fe3Co", "space_group": "R-3m", "share_of_atoms": 0.196, "formation_energy_eV_per_atom": -0.25, "structure_is_from": "Alexandria"}, {"formula": "Sc6Fe23", "space_group": "Fm-3m", "share_of_atoms": 0.167, "formation_energy_eV_per_atom": -0.105, "structure_is_by_analogy": true}], "energy_above_that_mixture_meV_per_atom": 177}, "structure": {"cell": {"a": 8.685, "c": 3.082}, "sites": [["Sc", "4g", 0.1713, 0.6713, 0], ["Fe", "2c", 0, 0.5, 0.5], ["Fe", "8j", 0.066, 0.2107, 0.5], ["Co", "2a", 0, 0, 0], ["B", "4g", 0.377, 0.877, 0]], "relaxed_in": "r²SCAN", "before_relaxation": {"source": "a calculated one from the Alexandria database", "space_group": "P4/mbm", "cell": {"a": 8.689, "c": 3.03}, "sites": [["Sc", "4g", 0.174, 0.674, 0], ["Fe", "2c", 0, 0.5, 0.5], ["Fe", "8j", 0.0671, 0.2142, 0.5], ["Co", "2a", 0, 0, 0], ["B", "4g", 0.3779, 0.8779, 0]]}}, "notes_on_the_results": {"notes": ["The formation energy is relative to hcp Sc (ferromagnetic in r²SCAN, unlike the real metal; the moments lower that metal by about 40 meV per Sc atom), ferromagnetic bcc Fe, ferromagnetic fcc Co (lower in r²SCAN than its usual form) and α-rhombohedral B."]}, "run_times": {"relaxation_and_ground_state": ["The learned potential PET-OMat, first guess at the structure, which DFT may not use (20 atoms): 6 s on 4 vCPUs (AMD EPYC).", "r²SCAN single point, 3 runs (20 atoms, spin-polarised): from 61 s (112 k-points, light settings) to 77 s (40 k-points) on 4 vCPUs (Intel Xeon), summing to 3.4 min.", "r²SCAN single point, 4 runs (40 atoms, 72 k-points, spin-polarised, light settings): 8.6 to 10 min each on 32 vCPUs (Intel Xeon), summing to 37 min.", "r²SCAN relaxation, 3 runs (spin-polarised): from 22 s (20 atoms, 162 k-points, 6 steps) to 4.6 min (40 atoms, 90 k-points, 9 steps) on 16 vCPUs (Intel Xeon), summing to 5.9 min.", "r²SCAN single point, 9 runs (20 atoms, light settings): from 19 s (144 k-points) to 46 s (112 k-points, spin-polarised) on 4 vCPUs (Intel Xeon), summing to 4.5 min.", "r²SCAN single point, 12 runs (spin-polarised): from 9 s (20 atoms, 112 k-points, light settings) to 72 s (40 atoms, 72 k-points, light settings) on 16 vCPUs, summing to 6.3 min.", "r²SCAN single point with band energies (20 atoms, 352 k-points, bands at 125 k-points, spin-polarised): 61 s on 16 vCPUs (Intel Xeon).", "Together these used 24 vCPU-hours."]}}